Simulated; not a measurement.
{"formula": "K3Sc3SnS8", "space_group": "R-3m", "property": "phonon spectrum", "method": {"name": "harmonic phonons by finite displacements in r²SCAN", "program": "The DFT code for the forces and phonopy 4.13 for the interpolation, with our own scripts for the force constants and sums", "known_error": "In our tests of r²SCAN on insulators without moments, the highest optical frequency at Γ, without any longitudinal shift, was typically 1.3% from the measured one (91 crystals) and the entropy at 298 K 1.2% (62), with nine in ten within about 6 and 4%, but one soft polar mode was 30% too low."}, "notes": ["The force constants are from frozen waves at 4 distinct wavevectors, on a superlattice that is at least 15 Å across.", "The LO–TO splitting is from Born charges and ε∞ found by perturbation theory with r²SCAN.", "The optical frequencies at Γ are without the shift of the longitudinal modes.", "The sums over the modes are given whether or not the crystal survives to each temperature, and leave out anharmonicity and thermal expansion.", "An instability between the calculated wavevectors could be missed, as could a weak one to a uniform strain.", "The Debye temperature is that of a Debye spectrum with the same mean frequency, and can lie far from the usual one, which rests on the sound waves.", "The dispersion's lines are in the reciprocal axes of the conventional cell, and run from Γ up to the wave that doubles the primitive cell. A point with * is interpolated, which is least sure for the lowest branches, and can make a real mode imaginary. At ζ = 0 the longitudinal modes have their shift for that direction.", "Wavevectors q are in the reciprocal axes of the conventional cell.", "The values leave out spin–orbit coupling."], "structure": {"cell": {"a": 7.56, "c": 22.256}, "sites": [["K", "9d", 0.5, 0, 0.5], ["Sc", "9e", 0.5, 0, 0], ["Sn", "3a", 0, 0, 0], ["S", "6c", 0, 0, 0.27], ["S", "18h", 0.1654, 0.8346, 0.0637]], "relaxed_in": "r²SCAN", "starting_structure": "a calculated one from the Alexandria database"}, "values": {"has_imaginary_modes": false, "highest_frequency_cm-1": 373, "optical_frequencies_at_gamma_cm-1": [72, 86, 88, 88, 102, 102, 122, 122, 127, 127, 137, 144, 148, 148, 168, 184, 184, 203, 203, 208, 210, 210, 217, 217, 217, 225, 225, 231, 231, 233, 251, 257, 270, 270, 274, 300, 300, 301, 307, 307, 318, 342], "highest_longitudinal_frequency_at_gamma_cm-1": 373, "frequencies_at_zone_boundary_cm-1": {"q = (0, 0, 3/2)": [44, 44, 73, 75, 90, 90, 107, 110, 110, 116, 116, 133, 134, 134, 138, 138, 149, 164, 189, 189, 193, 193, 202, 209, 209, 220, 220, 220, 223, 223, 234, 234, 238, 250, 256, 269, 269, 274, 301, 301, 307, 307, 310, 316, 372], "q = (0, 1/2, 1)": [59, 66, 67, 73, 95, 97, 102, 105, 118, 118, 123, 128, 131, 136, 140, 149, 157, 172, 180, 180, 187, 194, 209, 218, 222, 225, 227, 228, 228, 244, 245, 247, 250, 267, 270, 281, 283, 284, 285, 296, 297, 297, 305, 320, 332], "q = (1/2, 0, 1/2)": [66, 75, 84, 90, 92, 100, 103, 104, 109, 116, 123, 128, 132, 137, 142, 147, 156, 161, 167, 181, 185, 193, 210, 220, 222, 223, 225, 228, 228, 244, 244, 246, 252, 266, 272, 277, 281, 283, 287, 288, 291, 295, 302, 336, 354]}, "dispersion_cm-1": {"(ζ, 0, 0)": {"ζ = 0": [0, 0, 0, 72, 86, 88, 88, 102, 102, 122, 122, 127, 127, 137, 144, 148, 148, 168, 184, 184, 203, 203, 208, 210, 217, 217, 217, 220, 225, 231, 231, 233, 251, 257, 269, 270, 274, 300, 300, 301, 301, 307, 318, 342, 355], "ζ = 3/4*": [58, 59, 76, 77, 89, 91, 105, 107, 110, 118, 121, 127, 127, 134, 142, 145, 150, 158, 181, 190, 194, 196, 204, 209, 219, 221, 223, 227, 230, 234, 237, 250, 258, 260, 265, 268, 270, 277, 289, 291, 304, 306, 311, 328, 353], "ζ = 3/2": [59, 66, 67, 73, 95, 97, 102, 105, 118, 118, 123, 128, 131, 136, 140, 149, 157, 172, 180, 180, 187, 194, 209, 218, 222, 225, 227, 228, 228, 244, 245, 247, 250, 267, 270, 281, 283, 284, 285, 296, 297, 297, 305, 320, 332]}, "(ζ, ζ, 0)": {"ζ = 0": [0, 0, 0, 72, 86, 88, 88, 102, 102, 122, 122, 127, 127, 137, 144, 148, 148, 168, 184, 184, 203, 203, 208, 210, 217, 217, 217, 220, 225, 231, 231, 233, 251, 257, 269, 270, 274, 300, 300, 301, 301, 307, 318, 342, 355], "ζ = 1/3*": [67, 73, 76, 90, 92, 96, 100, 110, 118, 118, 126, 126, 132, 137, 140, 141, 159, 166, 175, 176, 184, 203, 204, 221, 222, 222, 228, 228, 236, 236, 242, 249, 251, 265, 278, 279, 280, 283, 288, 288, 294, 295, 319, 320, 334], "ζ = 1/2": [59, 66, 67, 73, 95, 97, 102, 105, 118, 118, 123, 128, 131, 136, 140, 149, 157, 172, 180, 180, 187, 194, 209, 218, 222, 225, 227, 228, 228, 244, 245, 247, 250, 267, 270, 281, 283, 284, 285, 296, 297, 297, 305, 320, 332]}, "(0, 0, ζ)": {"ζ = 0": [0, 0, 0, 72, 87, 88, 88, 102, 102, 122, 122, 127, 127, 137, 144, 148, 148, 184, 184, 195, 203, 203, 210, 210, 212, 217, 217, 217, 225, 225, 231, 231, 233, 251, 257, 270, 270, 274, 300, 300, 301, 307, 307, 318, 373], "ζ = 3/4*": [30, 30, 52, 73, 89, 89, 93, 108, 108, 117, 117, 128, 128, 135, 146, 146, 146, 184, 186, 186, 199, 199, 206, 210, 210, 218, 218, 219, 224, 224, 233, 233, 236, 251, 256, 269, 269, 274, 300, 300, 306, 307, 307, 317, 372], "ζ = 3/2": [44, 44, 73, 75, 90, 90, 107, 110, 110, 116, 116, 133, 134, 134, 138, 138, 149, 164, 189, 189, 193, 193, 202, 209, 209, 220, 220, 220, 223, 223, 234, 234, 238, 250, 256, 269, 269, 274, 301, 301, 307, 307, 310, 316, 372]}}, "density_of_states": {"bin_width_cm-1": 20, "percent_of_modes": [0, 0, 2, 5, 7, 8, 10, 6, 3, 7, 6, 13, 6, 8, 9, 5, 3, 1, 0]}, "mean_frequency_cm-1": 196, "mean_frequency_by_element_cm-1": {"K": 122, "Sc": 202, "Sn": 129, "S": 229}, "debye_temperature_of_the_mean_frequency_K": 376, "widest_gap_cm-1": 0, "zero_point_energy_meV_per_atom": 36.4, "vibrational_free_energy_meV_per_atom": {"50 K": 36, "100 K": 33, "200 K": 17, "298 K": -9, "600 K": -131, "1000 K": -353}, "vibrational_entropy_J_per_K_mol_atoms": {"50 K": 2.4, "100 K": 8.9, "200 K": 21.1, "298 K": 29.9, "600 K": 46.6, "1000 K": 59.2}, "isochoric_heat_capacity_J_per_K_mol_atoms": {"50 K": 5.4, "100 K": 13.7, "200 K": 20.9, "298 K": 22.9, "600 K": 24.4, "1000 K": 24.8}, "isochoric_specific_heat_at_298_K_J_per_g_K": 0.548, "mean_on_site_force_constant_N_per_m": {"K": 38, "Sc": 127, "Sn": 159, "S": 107}, "rms_displacement_along_one_axis_at_298_K_Å": {"K": 0.13, "Sc": 0.093, "Sn": 0.093, "S": 0.093}, "rms_displacement_along_one_axis_at_0_K_Å": {"K": 0.062, "Sc": 0.048, "Sn": 0.039, "S": 0.052}, "rms_displacement_by_axis_at_298_K_Å": {"K": {"c": 0.113, "perpendicular to c": 0.138}, "Sc": {"c": 0.104, "perpendicular to c": 0.087}, "Sn": {"c": 0.105, "perpendicular to c": 0.086}, "S": {"c": 0.097, "perpendicular to c": 0.091}}}, "ground_state": {"method": "r²SCAN", "program": "dft", "energy_above_hull_meV_per_atom": 3, "magnetic_order": "none"}, "notes_on_the_results": {"notes": ["The zone's boundary is listed only where a wave doubles the cell. The softest mode there has 43% of its kinetic energy on S, 34% on Sn and 23% on Sc, and moves the atoms mostly perpendicular to c. Sn moves furthest.", "The spectrum has no gap wider than 6 cm⁻¹.", "The remaining notes are on the crystal's structure and ground state.", "At its size, the gap in r²SCAN is typically 20 to 40% too narrow, by our tests, and can be under half the real one."]}, "run_times": {"this_property": ["r²SCAN single point (15 atoms, 200 k-points): 35 s on 4 vCPUs (Intel Xeon).", "r²SCAN single point, 49 runs: from 25 s (15 atoms, 200 k-points) to 2.6 min (30 atoms, 100 k-points) on 16 vCPUs (Intel Xeon), summing to 51 min.", "r²SCAN DFPT permittivity and Born charges with their ground state (15 atoms, 4×4×4 k-mesh, further k-points of its own for the field's response): 50 s on 16 vCPUs (Intel Xeon).", "phonopy, phonon spectrum and thermal properties from given force constants (15 atoms): 5 s on 4 vCPUs (AMD EPYC).", "phonopy, phonon density of states from given force constants (15 atoms): 3 s on 4 vCPUs (AMD EPYC).", "phonopy, phonon dispersion from given force constants (15 atoms): 2 s on 4 vCPUs (AMD EPYC).", "Together these used 14 vCPU-hours."]}}